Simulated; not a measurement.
{"material": "amorphous Zn₆₈Ge₁₉In₁₃ oxide", "nominal_atomic_percent": {"Ge": 8.43, "In": 5.76, "O": 55.65, "Zn": 30.16}, "how_its_cells_were_made": "The learned potential PET-MAD-S 1.6 cooled 6 melts of about 102 atoms (starting temperature 3000 to 3700 K) at 67 to 82 K/ps, with its pressure corrected to DFT's, to 45% of their starting temperature, and then to 300 K in a few ps. VASP, in r²SCAN+rVV10 without spin, then relaxed each glass's atoms and volume at 0 K. Springs kept the hot anions from pairing. So fast a quench leaves more disorder than a real glass has, and the composition may really crystallise or unmix.", "cell": "Number 1 of 6. One cell's values scatter about the glass's.", "atoms_in_the_cell": {"Ge": 8, "In": 6, "O": 55, "Zn": 30}, "structure": {"method": "A learned potential's quench, last relaxed in r²SCAN+rVV10 by our DFT code.", "cubic_cell_side_angstrom": 10.767, "positions_angstrom": {"Ge": [[7.62, 3.89, 6.18], [5.68, 6.55, 8.23], [4.46, 2.93, 2.56], [1.28, 9.49, 10.59], [7.71, 7.27, 2.14], [0.01, 3.93, 2.96], [5.27, 3.57, 8.63], [9.18, 10.41, 6.6]], "In": [[6.89, 0.78, 1.63], [0.06, 4.89, 5.81], [2.69, 5.41, 7.52], [6.81, 0.61, 9.17], [9.25, 3.03, 0.5], [2.86, 7.85, 4.91]], "O": [[8.42, 7.78, 3.7], [9.05, 3.98, 2.31], [9.13, 0.03, 4.92], [1.01, 8.54, 4.23], [1.31, 0.55, 4.16], [10.43, 9.92, 10.0], [0.01, 2.25, 2.04], [8.0, 1.51, 10.74], [1.38, 10.52, 1.23], [2.6, 2.24, 10.27], [5.52, 5.19, 9.45], [5.48, 2.25, 9.7], [10.76, 2.33, 9.93], [10.35, 5.48, 3.83], [3.74, 3.57, 7.83], [6.22, 2.72, 2.71], [1.06, 4.07, 7.51], [9.63, 4.87, 10.24], [2.13, 5.15, 9.81], [2.1, 7.34, 8.18], [0.02, 9.84, 7.1], [6.38, 0.01, 3.51], [6.19, 7.94, 5.41], [9.1, 4.3, 6.99], [6.87, 5.73, 2.04], [7.11, 5.23, 5.1], [2.22, 1.34, 6.74], [1.2, 7.82, 0.36], [4.46, 1.24, 4.96], [2.07, 5.89, 5.48], [9.97, 6.9, 6.11], [5.54, 10.7, 0.2], [8.09, 9.07, 6.9], [0.55, 3.22, 4.53], [3.54, 3.49, 3.94], [9.91, 7.19, 8.91], [6.42, 8.43, 1.8], [9.0, 7.62, 1.01], [3.89, 1.37, 2.01], [5.17, 8.16, 8.69], [8.84, 10.64, 2.19], [3.51, 9.14, 3.22], [1.45, 4.6, 2.08], [4.67, 6.0, 6.91], [6.55, 3.38, 7.46], [4.38, 7.25, 0.43], [7.39, 6.59, 7.92], [5.58, 0.05, 7.58], [2.69, 9.94, 9.65], [7.57, 9.46, 9.93], [8.65, 0.83, 7.82], [4.29, 4.15, 1.3], [7.81, 2.67, 4.97], [4.07, 6.5, 3.69], [3.16, 9.39, 6.29]], "Zn": [[8.99, 9.59, 0.57], [5.73, 8.78, 10.63], [8.39, 8.3, 8.71], [10.35, 7.36, 4.14], [1.41, 10.44, 5.89], [3.32, 8.88, 8.16], [10.36, 6.71, 10.76], [7.45, 4.23, 3.31], [8.02, 7.23, 5.8], [6.29, 1.61, 4.68], [5.4, 6.22, 5.05], [2.2, 2.39, 8.32], [2.6, 5.16, 3.64], [1.22, 1.61, 0.7], [6.01, 9.25, 6.68], [10.01, 0.81, 9.14], [5.4, 5.6, 0.74], [7.95, 9.69, 3.76], [8.96, 5.53, 8.48], [2.53, 4.02, 0.51], [0.3, 7.84, 7.47], [0.45, 4.2, 9.31], [1.67, 9.81, 2.95], [4.0, 0.6, 6.7], [4.02, 1.05, 10.74], [10.26, 0.84, 3.41], [4.58, 7.84, 2.31], [2.29, 2.17, 4.82], [4.37, 0.01, 3.48], [2.7, 6.93, 10.26]]}}, "density": {"method": "The volume that VASP's r²SCAN+rVV10 gave after the learned potential's quench.", "known_error": "It was 4% from the measured density (root mean square) in 45 oxide glasses and dense films.", "g_per_cm3": 5.47}, "thermal_conductivity": {"method": "Calculated by the harmonic theory of Allen and Feldman, in r²SCAN+rVV10 without spin, by our plane-wave PAW DFT code. That relaxed the cell's atoms again at its volume, to 0.003 eV/Å, and found its force constants by perturbation theory, at 500 eV and Γ. They were interpolated to 4×4×4 wavevectors, with the long-ranged forces of the Born charges. A mode's diffusivity sums its couplings to the others by the heat flux, and we gave that sum's delta function a Gaussian's standard deviation of 0.96 meV, which is four spacings of the lower half of the modes. The modes have Bose–Einstein statistics, and the structure is frozen at every temperature. Anharmonicity, the long free paths of sound waves, any electrons' heat and a film's interfaces are left out.", "known_error": "It usually reads low, and it failed its check on films. For about 55 bulk oxide glasses at room temperature, it gave a median 0.8 of the measured value, and 0.65 to 1.1 for eight in ten. About a quarter of those were measured as diffusivities, which we multiplied by our own heat capacities. For 19 oxide and nitride films the median was 0.8 too, but that range was 0.5 to 1.6, and it predicted the changes between one laboratory's films no better than assuming none. In–Zn and In–Ga–Zn oxides read 0.45 to 0.75, and no oxide of Hf or Zr could be checked. Other temperatures are nearly unchecked, and the cold values can be much lower still, as Si₃N₄'s was at 100 K.", "at_300_k_w_per_m_k": 0.682, "along_x_y_and_z_at_300_k_w_per_m_k": [0.681, 0.677, 0.688], "by_temperature_w_per_m_k": {"100 K": 0.425, "150 K": 0.535, "200 K": 0.604, "250 K": 0.651, "300 K": 0.682, "400 K": 0.719, "500 K": 0.739, "600 K": 0.751}}, "dielectric_response": {"method": "Perturbation theory in r²SCAN+rVV10 by our DFT code, on a shifted 2×2×2 mesh, with the ions' part from the harmonic modes at Γ. One soft mode can dominate that part in a cell.", "known_error": "These weren't themselves checked against measurements. In 356 oxide cells both constants were a median 2% above those of a method in VASP, whose static constant erred by about 25% against measured oxides. That one was 1.6 to 1.8 times too high for five of nine films with much La or Zr, and only 0.4 to 0.6 of the four highest measured constants, those of Nb₂O₅, SrTa₂O₆, LaLuO₃ and a bismuth borate.", "electronic_dielectric_constant": 3.93, "static_dielectric_constant": 12.8, "mean_born_charges_e": {"Ge": 3.26, "In": 3.15, "O": -1.97, "Zn": 2.1}}, "run_times": ["r²SCAN+rVV10 relaxation, perturbation theory with a field and Allen–Feldman sums in our DFT code (99 atoms): 638 s on 16 vCPUs (AMD EPYC)."]}